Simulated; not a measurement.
{"formula": "BiSc4TeSe2", "space_group": "P2/m", "property": "relaxed structure and formation energy", "method": {"name": "r²SCAN", "program": "dft", "known_error": "On compounds other than oxides and halides in our tests, it missed measured formation enthalpies by 0.06 eV per atom and volumes by 1.6% on average. Its competing phases and elements may have used any of our builds. Put on one zero, their energies agreed within 0.13 meV per atom in nine of ten, but about one magnetic run in fifty ended in another state."}, "notes": ["A learned potential took the relaxation's first steps, and DFT finished it. No distortion of lower symmetry was looked for, except any that an order of spins or orbitals brings, so the crystal may be unstable against one.", "The values with spin–orbit coupling rest on a further run, with no atom moved. All the others leave it out.", "The hull is built from a list of measured and predicted phases of these elements, in the same method. Most of those were relaxed by a learned potential and then loosely by DFT, which in a few left the potential's cell as it was.", "In our tests the cohesive energies of 22 transition metals missed by 0.4 eV per atom on average, and a compound carries its elements' errors in proportion.", "Without spin–orbit coupling, which lowers free atoms of Tl, Pb, Bi and Po, the cohesive energy is too high.", "The states at the Fermi level are averaged over about 0.1 eV.", "A label such as Sc1 counts that element's sites, in the structure's order.", "Our list of phases has no other structure of this formula, so none was compared."], "values": {"formation_energy_eV_per_atom": -1.421, "energy_above_hull_meV_per_atom": 56, "cohesive_energy_eV_per_atom": 4.64, "band_gap_eV": 0.0, "states_at_fermi_level_per_eV_per_atom": 0.52, "unenhanced_sommerfeld_coefficient_mJ_per_K2_per_mol_of_atoms": 1.22, "density_g_per_cm3": 6.05, "volume_Å3_per_atom": 23.15, "magnetic_order": "none", "formation_energy_with_spin_orbit_eV_per_atom": -1.412, "band_gap_with_spin_orbit_eV": 0.0, "states_at_fermi_level_with_spin_orbit_per_eV_per_atom": 0.52, "dimensions_of_bonding": 3, "is_polar": false, "nearest_neighbours_Å": {"Sc–Se": 2.72, "Bi–Sc": 2.96, "Sc–Te": 2.99}, "neighbours": {"Bi": "6 Sc (4 at 2.96 and 2 at 2.97 Å) [octahedron, angles 84 to 96°]", "Sc1": "3 Se (2 at 2.72 and 1 at 2.75 Å), 1 Bi at 2.97 Å, 2 Te at 2.99 Å and 3 Sc (1 at 3.67 and 2 at 3.72 Å)", "Sc2": "3 Se (1 at 2.72 and 2 at 2.75 Å), 2 Bi at 2.96 Å and 1 Te at 2.99 Å [ScSe₃Te, with angles of 90, 94 and 174°]", "Te": "6 Sc at 2.99 Å", "Se1": "6 Sc at 2.72 Å", "Se2": "6 Sc at 2.75 Å"}, "lowest_mixture_of_other_formulas": [{"formula": "Sc2TeSe", "space_group": "P6_3/mmc", "share_of_atoms": 0.5, "formation_energy_eV_per_atom": -1.611, "structure_is_by_analogy": true}, {"formula": "ScBi", "space_group": "P6_3/mmc", "share_of_atoms": 0.25, "formation_energy_eV_per_atom": -0.85, "structure_is_from": "our own calculations"}, {"formula": "ScSe", "space_group": "P6_3/mmc", "share_of_atoms": 0.25, "formation_energy_eV_per_atom": -1.836, "structure_is_by_analogy": true}], "energy_above_that_mixture_meV_per_atom": 56}, "structure": {"cell": {"a": 6.944, "b": 4.006, "c": 7.049, "beta": 109.16}, "sites": [["Bi", "1a", 0, 0, 0], ["Sc", "2m", 0.2356, 0, 0.7166], ["Sc", "2n", 0.2567, 0.5, 0.2796], ["Te", "1e", 0.5, 0.5, 0], ["Se", "1f", 0, 0.5, 0.5], ["Se", "1g", 0.5, 0, 0.5]], "relaxed_in": "r²SCAN", "before_relaxation": {"source": "a calculated one from the Alexandria database", "space_group": "P2/m", "cell": {"a": 6.947, "b": 4.006, "c": 7.092, "beta": 108.98}, "sites": [["Bi", "1a", 0, 0, 0], ["Sc", "2m", 0.2357, 0, 0.7152], ["Sc", "2n", 0.2596, 0.5, 0.2823], ["Te", "1e", 0.5, 0.5, 0], ["Se", "1f", 0, 0.5, 0.5], ["Se", "1g", 0.5, 0, 0.5]]}}, "notes_on_the_results": {"notes": ["Through its 2 Te and 3 Se, Sc1 shares edges with 8 Sc, and corners with 9 Sc (Sc–Se/Te–Sc 94 to 180°). Through its 1 Te and 3 Se, Sc2 shares edges with 5 Sc, and corners with 10 Sc (Sc–Se/Te–Sc 94 to 180°). That count leaves out Bi.", "The formation energy is relative to rhombohedral Bi, hcp Sc (ferromagnetic in r²SCAN, unlike the real metal; the moments lower that metal by about 40 meV per Sc atom), trigonal Te and trigonal Se.", "The ScSe in the mixture lies 33 meV per atom below a measured form, which is in space group Fm-3m (COD 1537916).", "No lower state came from starting with parallel or opposed spins."]}, "run_times": {"relaxation_and_ground_state": ["The learned potential PET-MAD, first guess at the structure, which DFT may not use (8 atoms): 10 s on 4 vCPUs (Intel Xeon).", "r²SCAN single point, 9 runs (8 atoms): from 10 s (168 k-points, light settings) to 32 s (168 k-points, spin-polarised, light settings) on 4 vCPUs, summing to 2.8 min.", "r²SCAN single point, 3 runs: from 9 s (16 atoms, 100 k-points, spin-polarised, light settings) to 10 s (16 atoms, 84 k-points, spin-polarised, light settings) on 16 vCPUs (AMD EPYC), summing to 29 s.", "r²SCAN relaxation, 2 runs (8 atoms): 11 s (432 k-points, 3 steps) and 14 s (224 k-points, 6 steps) on 16 vCPUs (AMD EPYC).", "r²SCAN single point with band energies (8 atoms, 240 k-points, bands at 298 k-points): 9 s on 16 vCPUs (AMD EPYC).", "r²SCAN single point with density of states (8 atoms, 96 k-points, 768-point k-mesh for the density of states): 9 s on 16 vCPUs (AMD EPYC).", "r²SCAN+SOC single point with density of states (8 atoms, 96 k-points, 768-point k-mesh for the density of states): 30 s on 16 vCPUs (AMD EPYC).", "Together these used 39 vCPU-minutes."]}}